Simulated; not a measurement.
{"material": "amorphous Si₅₉B₂₉Al₇Ba₅ oxide", "nominal_atomic_percent": {"Al": 2.53, "B": 10.47, "Ba": 1.81, "O": 63.9, "Si": 21.3}, "how_its_cells_were_made": "The learned potential PET-MAD-S 1.6 cooled 6 melts of about 100 atoms (starting temperature 4100 to 4500 K) at 110 to 120 K/ps, with its pressure corrected to DFT's, to 45% of their starting temperature, and then to 300 K in a few ps. VASP, in r²SCAN+rVV10 without spin, then relaxed each glass's atoms and volume at 0 K. Springs kept the hot anions from pairing. So fast a quench leaves more disorder than a real glass has, and the composition may really crystallise or unmix.", "cell": "Number 2 of 6. One cell's values scatter about the glass's.", "atoms_in_the_cell": {"Al": 3, "B": 11, "Ba": 2, "O": 65, "Si": 21}, "structure": {"method": "A learned potential's quench, last relaxed in r²SCAN+rVV10 by our DFT code.", "cubic_cell_side_angstrom": 11.061, "positions_angstrom": {"Al": [[0.68, 1.51, 1.11], [9.63, 3.15, 10.39], [3.06, 9.67, 5.02]], "B": [[9.41, 2.98, 2.86], [2.14, 7.14, 5.26], [7.97, 1.77, 1.25], [8.03, 2.67, 8.13], [6.16, 0.7, 2.47], [4.18, 9.62, 0.87], [4.76, 0.81, 8.61], [0.63, 4.34, 1.18], [7.92, 7.66, 7.0], [1.77, 7.33, 3.03], [5.37, 2.98, 2.83]], "Ba": [[10.7, 5.15, 7.63], [0.73, 0.65, 8.13]], "O": [[3.07, 10.25, 1.3], [2.84, 6.65, 2.55], [1.03, 1.92, 5.63], [7.12, 8.7, 0.68], [6.4, 8.53, 4.59], [2.63, 10.35, 6.57], [0.99, 9.38, 10.72], [11.05, 3.18, 0.68], [1.24, 6.91, 4.25], [3.18, 7.97, 5.06], [5.44, 1.45, 9.58], [8.94, 4.27, 2.73], [4.69, 10.39, 5.24], [3.7, 1.61, 5.77], [5.74, 3.67, 10.95], [9.29, 2.69, 8.68], [7.72, 1.99, 6.98], [6.81, 6.96, 7.35], [0.55, 10.85, 1.66], [6.98, 3.39, 8.67], [6.86, 0.98, 1.33], [8.49, 8.3, 3.0], [9.65, 1.11, 5.37], [4.33, 6.8, 7.91], [2.18, 10.42, 3.77], [2.39, 7.17, 0.01], [10.03, 9.92, 9.53], [10.91, 0.85, 10.74], [7.36, 6.1, 3.82], [0.06, 5.56, 1.09], [6.21, 5.91, 9.74], [8.58, 8.34, 8.01], [4.27, 3.55, 2.29], [10.62, 2.71, 3.48], [7.44, 10.25, 9.61], [11.04, 7.02, 9.96], [2.18, 1.83, 1.89], [10.1, 3.71, 5.87], [4.42, 8.32, 1.24], [1.93, 6.58, 6.5], [6.46, 3.71, 3.17], [8.95, 10.82, 7.43], [2.58, 3.76, 6.74], [3.43, 0.97, 8.29], [7.03, 5.47, 1.26], [8.33, 2.37, 0.12], [1.28, 8.43, 2.36], [5.08, 10.23, 0.04], [2.03, 8.01, 8.66], [4.48, 5.8, 0.66], [9.56, 4.91, 10.18], [4.24, 3.65, 8.8], [8.47, 7.6, 5.73], [6.18, 10.5, 3.0], [9.52, 9.71, 0.97], [5.34, 0.07, 7.58], [9.13, 7.12, 0.7], [5.72, 8.39, 9.42], [1.42, 3.0, 8.98], [2.29, 5.39, 8.71], [1.84, 4.32, 1.77], [5.38, 1.63, 3.08], [8.74, 1.89, 2.4], [7.3, 10.96, 5.35], [2.54, 3.37, 4.13]], "Si": [[5.89, 5.25, 0.14], [2.66, 3.8, 8.39], [5.78, 7.0, 8.62], [7.7, 7.61, 4.26], [10.71, 10.29, 0.01], [1.33, 7.92, 10.13], [8.57, 8.48, 1.37], [1.79, 9.99, 2.29], [8.36, 0.71, 6.25], [2.49, 2.66, 5.56], [10.6, 2.43, 5.11], [5.6, 3.05, 9.47], [2.71, 3.19, 2.53], [3.92, 0.29, 6.71], [7.44, 4.91, 2.73], [8.69, 9.83, 8.68], [10.14, 6.15, 11.02], [6.36, 9.41, 10.5], [6.15, 10.13, 4.57], [2.73, 6.74, 7.93], [3.52, 6.98, 1.12]]}}, "density": {"method": "The volume that VASP's r²SCAN+rVV10 gave after the learned potential's quench.", "known_error": "It was 4% from the measured density (root mean square) in 45 oxide glasses and dense films.", "g_per_cm3": 2.58}, "thermal_conductivity": {"method": "Calculated by the harmonic theory of Allen and Feldman, in r²SCAN+rVV10 without spin, by our plane-wave PAW DFT code. That relaxed the cell's atoms again at its volume, to 0.003 eV/Å, and found its force constants by perturbation theory, at 500 eV and Γ. They were interpolated to 4×4×4 wavevectors, with the long-ranged forces of the Born charges. A mode's diffusivity sums its couplings to the others by the heat flux, and we gave that sum's delta function a Gaussian's standard deviation of 1.6 meV, which is four spacings of the lower half of the modes. The modes have Bose–Einstein statistics, and the structure is frozen at every temperature. Anharmonicity, the long free paths of sound waves, any electrons' heat and a film's interfaces are left out.", "known_error": "It usually reads low, and it failed its check on films. For about 55 bulk oxide glasses at room temperature, it gave a median 0.8 of the measured value, and 0.65 to 1.1 for eight in ten. About a quarter of those were measured as diffusivities, which we multiplied by our own heat capacities. For 19 oxide and nitride films the median was 0.8 too, but that range was 0.5 to 1.6, and it predicted the changes between one laboratory's films no better than assuming none. In–Zn and In–Ga–Zn oxides read 0.45 to 0.75, and no oxide of Hf or Zr could be checked. Other temperatures are nearly unchecked, and the cold values can be much lower still, as Si₃N₄'s was at 100 K.", "at_300_k_w_per_m_k": 0.799, "along_x_y_and_z_at_300_k_w_per_m_k": [0.791, 0.741, 0.864], "by_temperature_w_per_m_k": {"100 K": 0.391, "150 K": 0.546, "200 K": 0.657, "250 K": 0.738, "300 K": 0.799, "400 K": 0.883, "500 K": 0.937, "600 K": 0.973}}, "dielectric_response": {"method": "Perturbation theory in r²SCAN+rVV10 by our DFT code, on a shifted 2×2×2 mesh, with the ions' part from the harmonic modes at Γ. One soft mode can dominate that part in a cell.", "known_error": "These weren't themselves checked against measurements. In 356 oxide cells both constants were a median 2% above those of a method in VASP, whose static constant erred by about 25% against measured oxides. That one was 1.6 to 1.8 times too high for five of nine films with much La or Zr, and only 0.4 to 0.6 of the four highest measured constants, those of Nb₂O₅, SrTa₂O₆, LaLuO₃ and a bismuth borate.", "electronic_dielectric_constant": 2.35, "static_dielectric_constant": 5.12, "mean_born_charges_e": {"Al": 2.69, "B": 2.17, "Ba": 2.56, "O": -1.64, "Si": 3.3}}, "run_times": ["r²SCAN+rVV10 relaxation, perturbation theory with a field and Allen–Feldman sums in our DFT code (102 atoms): 490 s on 16 vCPUs (AMD EPYC)."]}